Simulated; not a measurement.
{"formula": "Y2ZrIr2", "space_group": "Immm", "property": "relaxed structure and formation energy", "method": {"name": "r²SCAN", "program": "dft", "known_error": "On alloys and other crystals with few anions or none in our tests, it missed measured formation enthalpies by 0.05 eV per atom and volumes by 1.5% on average. Its competing phases and elements may have used any of our builds. Put on one zero, their energies agreed within 0.13 meV per atom in nine of ten, but about one magnetic run in fifty ended in another state."}, "notes": ["A learned potential took the relaxation's first steps, and DFT finished it. No distortion of lower symmetry was looked for, except any that an order of spins or orbitals brings, so the crystal may be unstable against one.", "The values with spin–orbit coupling rest on a further run, with no atom moved. All the others leave it out.", "The hull is built from a list of measured and predicted phases of these elements, in the same method. Most of those were relaxed by a learned potential and then loosely by DFT, which in a few left the potential's cell as it was.", "In our tests the cohesive energies of 22 transition metals missed by 0.4 eV per atom on average, and a compound carries its elements' errors in proportion.", "The states at the Fermi level are averaged over about 0.1 eV.", "The formation energy is relative to hcp Y (ferromagnetic in r²SCAN, unlike the real metal; the moments lower that metal by about 40 meV per Y atom), ω-Zr (lower in r²SCAN than its usual form) and fcc Ir.", "Our list of phases has no other structure of this formula, so none was compared."], "values": {"formation_energy_eV_per_atom": -0.82, "energy_above_hull_meV_per_atom": 48, "cohesive_energy_eV_per_atom": 6.46, "band_gap_eV": 0.0, "states_at_fermi_level_per_eV_per_atom": 0.73, "unenhanced_sommerfeld_coefficient_mJ_per_K2_per_mol_of_atoms": 1.71, "density_g_per_cm3": 9.77, "volume_Å3_per_atom": 22.21, "magnetic_order": "none", "formation_energy_with_spin_orbit_eV_per_atom": -0.813, "band_gap_with_spin_orbit_eV": 0.0, "states_at_fermi_level_with_spin_orbit_per_eV_per_atom": 0.82, "dimensions_of_bonding": 3, "is_polar": false, "nearest_neighbours_Å": {"Ir–Ir": 2.6, "Zr–Ir": 2.66, "Y–Ir": 3.06}, "neighbours": {"Y": "6 Ir (4 at 3.06 and 2 at 3.15 Å), 4 Zr (2 at 3.39 and 2 at 3.49 Å) and 5 Y (1 at 3.68 and 4 at 3.71 Å)", "Zr": "4 Ir at 2.66 Å and 8 Y (4 at 3.39 and 4 at 3.49 Å) [distorted icosahedron]", "Ir": "1 Ir at 2.60 Å, 2 Zr at 2.66 Å and 6 Y (4 at 3.06 and 2 at 3.15 Å)"}, "lowest_mixture_of_other_formulas": [{"formula": "Y5Ir3", "space_group": "P4/ncc", "share_of_atoms": 0.533, "formation_energy_eV_per_atom": -0.832, "structure_is_from": "the Materials Project"}, {"formula": "ZrIr", "space_group": "Cmcm", "share_of_atoms": 0.267, "formation_energy_eV_per_atom": -0.972, "structure_is_from": "the Materials Project"}, {"formula": "YZrIr", "space_group": "Pnma", "share_of_atoms": 0.2, "formation_energy_eV_per_atom": -0.828, "structure_is_by_analogy": true}], "energy_above_that_mixture_meV_per_atom": 48}, "structure": {"cell": {"a": 4.154, "b": 5.92, "c": 9.031}, "sites": [["Y", "4i", 0, 0, 0.2962], ["Zr", "2b", 0, 0.5, 0.5], ["Ir", "4g", 0, 0.2802, 0]], "relaxed_in": "r²SCAN", "before_relaxation": {"source": "a calculated one from the Alexandria database", "space_group": "Immm", "cell": {"a": 4.192, "b": 5.944, "c": 9.008}, "sites": [["Y", "4i", 0, 0, 0.2964], ["Zr", "2b", 0, 0.5, 0.5], ["Ir", "4g", 0, 0.2794, 0]]}}, "notes_on_the_results": {"notes": ["No lower state came from starting with parallel or opposed spins. The first, coarse run had moments, which died in the relaxation."]}, "run_times": {"relaxation_and_ground_state": ["The learned potential PET-MAD, first guess at the structure, which DFT may not use (5 atoms): 15 s on 4 vCPUs (AMD EPYC).", "r²SCAN single point, 9 runs: from 7 s (5 atoms, 288 k-points, light settings) to 22 s (10 atoms, 144 k-points, spin-polarised, light settings) on 4 vCPUs (AMD EPYC), summing to 1.8 min.", "r²SCAN single point, 3 runs (10 atoms, spin-polarised, light settings): from 10 s (144 k-points) to 14 s (192 k-points) on 16 vCPUs (AMD EPYC), summing to 35 s.", "r²SCAN relaxation, 2 runs (5 atoms, 432 k-points, spin-polarised, 6 steps): 14 to 16 s each on 16 vCPUs (AMD EPYC).", "r²SCAN single point with band energies (5 atoms, 576 k-points, bands at 323 k-points): 8 s on 16 vCPUs (AMD EPYC).", "r²SCAN single point with density of states (5 atoms, 256 k-points, 2,048-point k-mesh for the density of states): 14 s on 4 vCPUs (AMD EPYC).", "r²SCAN+SOC single point with density of states (5 atoms, 256 k-points, 2,048-point k-mesh for the density of states): 20 s on 16 vCPUs (AMD EPYC).", "Together these used 34 vCPU-minutes."]}}